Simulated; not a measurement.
{"fragment": "PF3", "formula": "PF3", "covered_by": "Si*, 24 in the cell, or 15.4 a nm²", "face": "CoSi(100)", "about": "Part of a network of reactions for the thermal atomic layer deposition of CoSi on itself. The slab was cut from the crystal at rev-vdW-DF2's lattice (a = 4.419 Å), and is 7.5 Å thick, with its lowest 50% of atoms held and Co and Si outermost. In rev-vdW-DF2 it had the lowest surface energy, by only 1 to 3%, of 29 endings of 6 low-index faces that aren't polar, each in its smallest cell, at chemical potentials midway between those of the film's equilibria with its two neighbouring solids. In rev-vdW-DF2's tests of this slab with Cl, CO and an adatom, a finer k-mesh than the energies' moved an energy of adsorption by up to 0.008 eV (0.5%), a wider cell (where the site was the same) by 0.005 eV (0.3%), and more held layers by 0.01 eV (0.7%), where the percentages are of those energies' mean size. The clean slab has no moment in rev-vdW-DF2, but r²SCAN+rVV10 has a magnetic state that is 20 meV an atom lower, which isn't used.", "method": "Plane-wave PAW DFT in our DFT code. rev-vdW-DF2 made the structures and vibrations, from starts that learned potentials proposed, and r²SCAN+rVV10, optB88-vdW and RPBE are single points on those structures. optB88-vdW is close kin to rev-vdW-DF2, so their agreement shows little. RPBE has no dispersion, so it binds large fragments too weakly, to the slab and to each other. A star marks what is adsorbed. Energies are electronic, with no zero-point energy unless they say so. PET-MAD ran with D3 dispersion. The slab is Co64Si64, with its lowest 64 atoms held, in a cell of 1.56 nm² by 27.5 Å, with a dipole correction. Its k-mesh is 2×2 shifted for structures and 2×2 shifted for energies, which are extrapolated from a Gaussian smearing of 0.2 eV. Each energy had a search for lower electronic states. rev-vdW-DF2's also tested for a magnet, and the other methods have spin only where it found one. In a bond or a structure the slab's atoms are marked (s) and the layer's (l), and z is from the slab's highest atom under the layer alone. Atoms count as bonded within 1.22 times the sum of their covalent radii plus 0.1 Å, and hollows of different stacking aren't told apart. Wavenumbers are with the slab held still, so by the reduced mass the stretch of a bond to one of its atoms is too low, by up to about half where that atom is much the lighter. The layer is held still too, so the stretch of a heavy atom's bond to one of its light atoms can be several times too low. The layer serves as the surface. Its atoms stay near their places in the lowest arrangement found in which all touch the slab, and none of the slab's moves by over about 1.8 Å. Each energy is taken against that layer alone. Whatever the equation names is added to the whole layer. Whether such a layer would form, or last at a process's temperature, isn't tested here.", "the_layer_alone_in_rev-vdW-DF2": {"copies_by_their_bonds": {"Si to 1 Co and 1 Si": 12, "Si to 1 Co and 2 Si": 6, "Si to 1 Co": 4, "Si to 2 Co and 2 Si": 2}, "contacts_of_bonding_length_between_copies": {"Si–Si": 36}}, "known_errors": ["Against 9 binding energies of H, O and small molecules on Ru, Rh and Ir, derived from measurements, the mean absolute error was 0.33 eV (29% of the mean size) in rev-vdW-DF2, 0.49 (43%) in r²SCAN+rVV10, 0.33 (29%) in optB88-vdW and 0.29 (25%) in RPBE. In rev-vdW-DF2, all of them were too strong. RPBE's error is mostly that of NH₃ and two alkanes, which it binds too weakly or not at all. In rev-vdW-DF2, 7 differences between them of over 0.2 eV (0.61 on average) were 25% off, and 100% had the right sign. So rev-vdW-DF2 missed our pass mark (0.2 eV and 25%, with differences under 50% off and 85% right in sign). Trends between faces are barely tested. No measured case had a halogen, a precursor or a large ligand, or was on Mo or a compound.", "That check is of clean faces. Among spectators only two values were checked, water's binding among O on Ru and CO's barrier to burning among O on Rh (with 0.44 of a layer, against the measured 0.5), and the mean absolute error was 0.18 eV (20% of the mean size) in rev-vdW-DF2, 0.33 (37%) in r²SCAN+rVV10, 0.18 (21%) in optB88-vdW and 0.27 (30%) in RPBE. These are too few for a pass.", "A lower arrangement may exist. A fragment that is no step's reactant has seldom had such a start.", "Of 161 random states and tops on covered faces, a search twice as long from another seed found one lower by over 0.1 eV for 29 (18%), by 1.12 eV at most, and only a higher one for 25. It found one for 1 of the 2 that had none.", "In 14 random cases with no spin in the narrower cells, VASP's r²SCAN+rVV10 gave the saddles' heights over their two ends within 0.008 eV of this program's on average (1.0% of their mean size), and 0.04 eV at worst."], "search": "The learned potential PET-MAD relaxed 112 starts, and then 64 changes to the lowest. Another learned potential relaxed the lowest again, with more starts. DFT relaxed 4 of the proposed structures.", "reaction": "PF3(g) → PF3*", "its_energy_eV": {"covered": {"rev-vdW-DF2": -0.3, "r²SCAN+rVV10": -0.32, "optB88-vdW": -0.35, "RPBE": 0.1, "range": "0.45 eV, 168% of their mean size (0.05 eV without RPBE)", "signs": "differ, but only by RPBE's"}, "clean": {"rev-vdW-DF2": -1.85, "r²SCAN+rVV10": -2.22, "optB88-vdW": -1.84, "RPBE": -1.29}}, "rise_from_the_clean_face_eV": {"rev-vdW-DF2": 1.55, "r²SCAN+rVV10": 1.9, "optB88-vdW": 1.49, "RPBE": 1.4, "range": "0.50 eV, 32% of their mean size (0.41 eV without RPBE)", "signs": "agree"}, "in_rev-vdW-DF2": {"bonded": "no bond to the slab", "bonded_on_the_clean_face": "P to 1 Co", "bonds_to_the_slab_Å": "none, and the nearest contact is 3.39 Å", "own_bonds_Å": {"F1–P2": 1.6, "P2–F3": 1.59, "P2–F4": 1.59}, "bader_charge_e": -0.08, "bader_charges_e": {"F1": -0.8, "P2": 2.31, "F3": -0.79, "F4": -0.79}, "work_function_eV": {"the_layer_alone": 4.55, "with_it": 4.85}, "wavenumbers_cm-1": "18 20 35 45 59 72 317 319 443 775 782 795", "structure_Å": "F1 0.00 0.00 5.19; P2 -1.15 1.02 4.75; F3 -0.71 2.24 5.68; F4 -2.30 0.44 5.68"}, "notes": ["Some of the clean face's values are from a cell of another width.", "PF3* is bound differently on the clean face (P to 1 Co), so the two faces' values are of unlike states."], "doubts": ["Some of these results are doubtful; see the notes after them."], "notes_on_the_results": {"doubts": ["The layer itself may not last. In rev-vdW-DF2 a structure of it in which a copy rose out of contact with the slab lay 0.13 eV lower, and was set aside."]}, "run_times": ["a search for a fragment's layers with the learned potential PET-MAD (160 atoms): 7,965 s on 16 vCPUs (AMD EPYC).", "anneals by molecular dynamics, and relaxations with a learned potential, and not DFT (152 atoms): 107 s on one shared H100.", "relaxations with a learned potential, and not DFT, 2 runs (152 to 156 atoms): 2 to 22 s each on one shared H100.", "rev-vdW-DF2 relaxation of a slab in our DFT code, 8 runs (152 to 156 atoms): 182 to 996 s each on 16 vCPUs (AMD EPYC, Intel Xeon).", "rev-vdW-DF2 single point on a slab in our DFT code, with a search for lower electronic states, 4 runs (152 to 156 atoms): 63 to 1,628 s each on 16 vCPUs (AMD EPYC, Intel Xeon).", "a search for a fragment's poses with the learned potential PET-MAD (156 atoms): 1,484 s on 16 vCPUs (Intel Xeon).", "r²SCAN+rVV10 single point on a slab in our DFT code, with a search for lower electronic states, 2 runs (152 to 156 atoms): 361 to 882 s each on 16 vCPUs (AMD EPYC, Intel Xeon).", "optB88-vdW single point on a slab in our DFT code, with a search for lower electronic states, 2 runs (152 to 156 atoms): 55 to 75 s each on 16 vCPUs (AMD EPYC, Intel Xeon).", "RPBE single point on a slab in our DFT code, with a search for lower electronic states, 2 runs (152 to 156 atoms): 45 to 50 s each on 16 vCPUs (AMD EPYC).", "rev-vdW-DF2 force constants of an adsorbate by finite differences in our DFT code (156 atoms): 800 s on 16 vCPUs (AMD EPYC)."]}